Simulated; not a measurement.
{"formula": "Ag6SiO4(SO4)", "space_group": "I4_1/amd", "property": "lattice thermal conductivity", "of": {"temperature_K": 600}, "method": {"name": "the phonons' Boltzmann equation with three-phonon, four-phonon and isotope scattering but none by electrons, and wave-like tunnelling between branches, on forces from r²SCAN", "program": "The DFT code, phono3py 4.13 and FourPhonon 1.3, with our own scripts for the force constants", "known_error": "In our tests near 300 K, some in PBEsol, crystals that were too anharmonic for this method or had imaginary modes came out at 0.3 to 4 times the measured value."}, "notes": ["In r²SCAN the crystal has no gap, or one of under 0.1 eV. Heat that electrons carry, which is most of a good metal's, is left out, and so is their scattering of phonons. In our test, InAs, InSb and black phosphorus, whose calculated gaps are under 0.1 eV, came within 13% of their measured conductivities. Cu, TiC and θ-TaN came within 15% of the lattice's part in published calculations that have that scattering, but W was 4 times as high. Al was about 2 to 3.5 times as high as published even without it. TiN, HfN, TaC and NbC, which were checked for their high values, were 4 to 9 times as high as published lattice parts.", "An element's sites are numbered in the order in which the structure lists them.", "The supercells' electrons are smeared by 0.2 eV, which weakens any anomaly that comes from the Fermi surface.", "Wavevectors q are in the reciprocal axes of the conventional cell.", "The remaining notes are on the crystal's structure and ground state.", "r²SCAN puts Cu's and Ag's filled d levels too high, so such a compound's gap is typically 0.8 to 1.5 eV too narrow, and can close."], "caution": "Some of these results are doubtful; see the notes after them.", "values": {"conductivity_W_per_m_K": null}, "structure": {"origin_choice": 2, "cell": {"a": 6.934, "c": 18.055}, "sites": [["Ag", "8e", 0, 0.25, 0.1095], ["Ag", "16f", 0.2067, 0, 0], ["Si", "4a", 0, 0.75, 0.125], ["S", "4b", 0, 0.25, 0.375], ["O", "16h", 0, 0.0543, 0.8237], ["O", "16h", 0, 0.0749, 0.4224]], "relaxed_in": "r²SCAN", "starting_structure": "a measured one from the Crystallography Open Database"}, "ground_state": {"method": "r²SCAN", "program": "dft", "energy_above_hull_meV_per_atom": 0, "magnetic_order": "none"}, "notes_on_the_results": {"notes": ["The conductivity isn't settled, since the calculation gives its phonons a mean width of 12.2% of their frequencies, which is too wide for the method, whose limit is 8%. That width may be the method's error, since the crystal has stiff bonds, with phonons up to 1088 cm⁻¹, and where such bonds swing, as in a molecular ion, this method can overstate four-phonon scattering. Without four-phonon scattering, whose calculated rates are unsure once they are so high, the mean width would be 5.7%. The fitted force constants give no imaginary phonon.", "The solution itself came to 0.89 W/(m K), as a mean over directions. That and the figures below may be far off, and count as no values. In our tests, crystals that were too anharmonic mostly came out at 0.4 to 0.9 times their measured conductivities, but CuI at 4 times. The force constants were fitted to the forces in 46 randomly displaced supercells, without the long-range forces of Born charges, which need a gap.", "By direction, the solution came to 0.84 W/(m K) in the plane of a and b, and 1.00 along c.", "The heat capacity is 2.79 MJ/(m³ K). In displacements as large as classical thermal motion's, the cubic forces are 23% of the harmonic ones. The strongest bonds set that figure, which says little of a loosely held atom. Over all the modes, most of which carry little heat, the phonons' widths are on average 12.2% of their frequencies, and would be 5.7% without four-phonon scattering. Four-phonon collisions make 27% of the scattering of those that carry the heat.", "Half of the heat is carried by phonons below 38 cm⁻¹, and nine tenths below 290, in a spectrum that reaches 1088 and whose widest gap runs from 597 to 796. Half is carried by free paths of over 4.7 nm, in modes that hold 0.73% of the heat capacity. Half is carried by phonons that are faster than 1.8 km/s, and half by those that live longer than 2.4 ps. These medians follow whichever modes still carry the heat, so more scattering can raise them.", "By frequency, in steps of 50 cm⁻¹ from zero, the shares of the heat are 66, 12, 6, 2, 1, 6 and 4%, with 4% above 350. By branch, counted from the lowest at each wavevector, the first 6 carry 26, 20, 20, 3, 0 and 1%, and the other 90 together 30%.", "These are the 8 modes with the largest shares of the heat on this mesh of 150 wavevectors, each with its number of equivalent wavevectors, its frequency, speed and lifetime, and their joint share: branch 3 at q = (1/5, 0, 1/3), ×8, 46 cm⁻¹, 3.5 km/s, 2.4 ps, 6.5%; branch 3 at q = (0, 0, 1/3), ×2, 26 cm⁻¹, 4.0 km/s, 10 ps, 6.1%; branch 1 at q = (1/5, 0, 0), ×4, 19 cm⁻¹, 1.9 km/s, 10.0 ps, 5.2%; branch 1 at q = (1/5, 0, 1/3), ×8, 19 cm⁻¹, 1.8 km/s, 7.4 ps, 5.2%; branch 3 at q = (1/5, 0, 0), ×4, 37 cm⁻¹, 3.6 km/s, 2.7 ps, 4.8%; branch 2 at q = (1/5, 0, 1/3), ×8, 23 cm⁻¹, 1.9 km/s, 5.1 ps, 4.3%; branch 2 at q = (1/5, 1/5, 1/3), ×8, 28 cm⁻¹, 2.0 km/s, 3.5 ps, 2.6%; branch 2 at q = (1/5, 0, 0), ×4, 21 cm⁻¹, 2.1 km/s, 4.1 ps, 2.5%. The modes nearest Γ also stand for the longer waves that the mesh misses, so their shares, and those of the lowest frequencies, depend on the mesh. The four-phonon rates are sampled at random, so the lifetime and share of a mode that is scattered mostly that way can be far off.", "It would be 21% higher without four-phonon scattering, the same with one isotope of each element, and 1% higher by relaxation times. Tunnelling between modes gives 56% of it, or 0.50 W/(m K), which is left out of the shares of the heat above. Our own correction for the longest sound waves, which phono3py's mesh samples poorly, gives 7% of the conductivity. In grains of 100 nm, whose walls scatter every phonon, it is 0.86 W/(m K), or 97% as much. Of the heat in those grains, tunnelling aside, half is carried below 42 cm⁻¹ and nine tenths below 293, and the lowest three branches carry 63%. With the bulk crystal's tunnelling, the conductivity within such a grain is 0.81 W/(m K) along a, 0.81 along b and 0.97 along c. Tunnelling isn't calculated again for the mean values without four-phonon scattering, with one isotope of each element and in grains, but is held at 0.50 W/(m K).", "By the fitted force constants, the lowest optical mode at Γ is 48 cm⁻¹, moving the atoms mostly perpendicular to c, with 90% of its kinetic energy on Ag (90% on Ag2) and 10% on O; and the lowest mode of the waves that double the cell, at the zone-boundary point q = (0, 0, 1), is 35 cm⁻¹, moving the atoms mostly perpendicular to c, with 76% of its kinetic energy on Ag (48% on Ag2 and 28% on Ag1) and 18% on O (10% on O1). Under 40 cm⁻¹ the fit can be off by tens of cm⁻¹, and can hide a weak instability.", "At 600 K its phonons are strongly damped. Heat then also shifts their frequencies, which is left out, and can change the value by a third or more. The widths and the four-phonon share may be too high, and the conductivity too low, since the crystal has stiff bonds, with phonons up to 1088 cm⁻¹, and where such bonds swing, as in a molecular ion, this method can overstate four-phonon scattering.", "A separate calculation of its harmonic spectrum, by frozen waves, found no imaginary mode at its own wavevectors."]}, "run_times": {"this_property": ["Drawing of randomly displaced supercells: 2 s on 4 vCPUs (AMD EPYC).", "r²SCAN single point, 50 runs: from 50 s (96 atoms, 18 k-points) to 4.0 min (160 atoms, 16 k-points) on 16 vCPUs, summing to 1.7 h.", "phono3py and FourPhonon, phonon Boltzmann transport with three-phonon scattering and randomly sampled four-phonon processes, after a fit of force constants to given forces (32 atoms, 150 three-phonon q-points): 5.1 min on 16 vCPUs (Intel Xeon).", "Together these used 28 vCPU-hours."]}}